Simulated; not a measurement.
{"formula": "TaFe4Ir", "space_group": "F-43m", "property": "orbital make-up of the electronic states", "method": {"name": "r²SCAN, with Löwdin's projections of the states", "program": "our DFT code", "known_error": "In our tests on 61 crystals, our DFT code and VASP agreed within 0.05 eV on a centre and 1 point on a share nine times in ten, but another choice of orbitals often changes a share by 10 to 60% of itself, and typically moves a centre by 0.1 eV, or by 0.3 for an early metal's d and 0.7 for a metal's p."}, "notes": ["Our DFT code projects the states on free atoms' orbitals, made orthogonal by Löwdin's method, and our own script averages over energy, so counts and shares are approximate.", "A shell's centre is the mean energy of the middle 80% of its filled states, over all its element's atoms, and its marks are the means around their 10% and 90% points. Its count includes its share of the bonds, so a formally empty shell has one too.", "Energies are from the Fermi level, and states are counted down to −12 eV, or −17 for Ta 5d. A shell may have gaps between its marks, so its centre is a mean and needn't be a level. Weight in a distant band can pull a mark far out, and the centre too.", "Densities of states are of both spins, and are converged to about 5%, except beside narrow peaks and in dips. Those at the Fermi level are averaged over about 0.1 eV, so beside a steep edge they take in its tail.", "The rest of the states lies in shells that aren't named, such as most elements' outer s, or in no orbital, as between the atoms. Most metals' empty p shells aren't projected on, so their neighbours' counts and shares take in part of that weight.", "These states are calculated without spin–orbit coupling, which would split Ir 5d and Ta 5d.", "The remaining notes are on the crystal's structure and ground state.", "r²SCAN puts the magnetic metals Cr, Fe and Co too low in energy beside many of their compounds, so one that has been made can seem unstable, most of all where that element is among its competing phases.", "r²SCAN can give a metal moments that are too large, or that the real one lacks, and can choose the wrong order."], "values": {"filled_shells": {"Ta 5d": {"electrons_per_atom": 4.1, "centre_eV": -2.93, "lower_mark_eV": -5.5, "upper_mark_eV": -0.7}, "Fe 3d": {"electrons_per_atom": 6.7, "centre_eV": -2.72, "lower_mark_eV": -4.9, "upper_mark_eV": -0.9}, "Ir 5d": {"electrons_per_atom": 8.0, "centre_eV": -3.23, "lower_mark_eV": -5.2, "upper_mark_eV": -1.0}}, "states_at_the_fermi_level_per_eV_per_atom": 1.06, "mean_states_per_eV_per_atom_in_ranges_from_the_fermi_level": {"−1.5 to 0 eV": 0.99, "−0.3 to 0 eV": 0.91, "0 to 0.3 eV": 0.82, "0 to 1.5 eV": 0.69}, "shares_at_the_fermi_level_percent": {"Fe 3d": 57, "Ta 5d": 18, "Ir 5d": 16, "the rest": 9}, "states_at_the_fermi_level_per_eV_per_atom_of_its_element": {"Ta 5d": 1.14, "Fe 3d": 0.91, "Ir 5d": 1.04}}, "structure": {"cell": {"a": 6.765}, "sites": [["Ta", "4a", 0, 0, 0], ["Fe", "16e", 0.6249, 0.6249, 0.6249], ["Ir", "4c", 0.25, 0.25, 0.25]], "relaxed_in": "r²SCAN", "starting_structure": "a calculated one from the Alexandria database"}, "ground_state": {"method": "r²SCAN", "program": "our DFT code", "energy_above_hull_meV_per_atom": 63, "magnetic_order": "ferrimagnetic"}, "notes_on_the_results": {"notes": ["Within 1.5 eV of the Fermi level the density of states, per eV and atom and averaged over about 0.1 eV, is highest (2.27) at the lower end of that range. Within 1.5 eV of the Fermi level it is lowest (0.48) at +0.85 eV."]}, "run_times": {"this_property": ["Our DFT code, r²SCAN single point with density of states (6 atoms, 9×9×9 k-mesh, 17×17×17 k-mesh for the density of states, spin-polarised): 47 s on 4 vCPUs (AMD EPYC)."]}}